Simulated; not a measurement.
{"formula": "SrS2", "space_group": "I4/mcm", "property": "surface energy and band edges", "of": {"face": "(1 0 0)", "termination": "S, with Sr at 0.75 Å beneath it as cut"}, "method": {"name": "r²SCAN on a slab, with HSE06 for the band edges that are marked so", "program": "our DFT code", "known_error": "In our tests on ten faces, ionisation energies were on average 0.4 eV off in HSE06 and 0.8 in r²SCAN, and up to 1.1 and 1.7 too low (MgO), and seven faces' affinities 0.3 and 0.4 eV off on average, and up to 0.9 and 1.2; the surface energy is untested."}, "notes": ["The cut breaks 17.0 Sr–S (3.10 Å) bonds per nm², for the two new faces together.", "The slab is bare and stoichiometric. A learned potential (PET-OMat) chose its cut and starting positions, from which r²SCAN relaxed it, with its middle held. A reconstruction may have been missed.", "The remaining notes are on the crystal's structure and ground state.", "The measured crystal that matches it was made under high pressure, and may be only metastable at normal pressure.", "The gap in r²SCAN is typically 20 to 30% too narrow, by our tests."], "caution": "The crystal's structure or ground state is in some doubt; see the notes after the results.", "values": {"surface_energy_J_per_m2": 0.66, "ionisation_energy_eV": 4.55, "electron_affinity_eV": 2.88, "ionisation_energy_hse06_eV": 4.93, "electron_affinity_hse06_eV": 2.58, "gap_at_face_eV": 1.67, "tensile_surface_stress_averaged_over_directions_N_per_m": 0.8, "outer_atoms_move_out_from_slab_middle_A": {"S": 0.02}}, "structure": {"cell": {"a": 6.128, "c": 7.683}, "sites": [["Sr", "4a", 0, 0, 0.25], ["S", "8h", 0.1218, 0.6218, 0]], "relaxed_in": "r²SCAN", "starting_structure": "a measured one from the Crystallography Open Database", "slab": {"atoms": 42, "thickness_A": 21.4, "surface_cell": {"a": 6.13, "b": 7.68, "gamma": 90.0}}}, "ground_state": {"method": "r²SCAN", "program": "our DFT code", "energy_above_hull_meV_per_atom": 22, "magnetic_order": "none"}, "notes_on_the_results": {"notes": ["Another cut of this face gives 0.63 J/m².", "The remaining notes are on the crystal's structure and ground state.", "Only estimates put some other structures of this formula higher, so one may still be lower. They rest partly on a stored DFT result in ABINIT's r²SCAN, shifted by a fit to the scale of our DFT code's r²SCAN, and partly on a structure that a learned potential relaxed, and DFT didn't."]}, "run_times": {"this_property": ["The learned potential PET-OMat, first guess at the structure, which DFT may not use (6 atoms): 8 s on 4 vCPUs (Intel Xeon).", "The learned potential PET-OMat, screening and relaxations of candidate slabs, 3 runs (at most 128 atoms): from 29 s (1 face) to 5.2 min (13 faces) on 16 vCPUs, summing to 6.2 min.", "Our DFT code, r²SCAN relaxation in a fixed cell, 10 runs (cell with vacuum): from 11 s (30 atoms, 9 k-points, 4 steps) to 48 s (60 atoms, 6 k-points, 4 steps) on 16 vCPUs (AMD EPYC), summing to 3.8 min.", "Our DFT code, r²SCAN single point, 10 runs (cell with vacuum): from 10 s (30 atoms, 12 k-points) to 39 s (60 atoms, 12 k-points) on 16 vCPUs (AMD EPYC), summing to 3.2 min.", "Our DFT code, r²SCAN single point, 8 runs: from 5 s (6 atoms, 96 k-points) to 33 s (36 atoms, 4 k-points, cell with vacuum) on 4 vCPUs (AMD EPYC), summing to 2.4 min.", "Our DFT code, r²SCAN single point with band energies, 5 runs (12 k-points, cell with vacuum): from 40 s (42 atoms, bands at 20 k-points) to 1.8 min (60 atoms, bands at 14 k-points) on 16 vCPUs (AMD EPYC), summing to 4.8 min.", "Our DFT code, r²SCAN single point with band energies (6 atoms, 75 k-points, bands at 1 k-point): 6 s on 4 vCPUs (AMD EPYC).", "Our DFT code, HSE06 single point with band energies (6 atoms, 75 k-points, bands at 4 k-points): 12 s on 16 vCPUs (AMD EPYC).", "Our DFT code, HSE06 single point, 5 runs (cell with vacuum): from 2.3 min (30 atoms, 4 k-points) to 13 min (30 atoms, 6 k-points) on 16 vCPUs (AMD EPYC), summing to 33 min.", "Together these used 14 vCPU-hours.", "These runs were for 5 cuts of its faces together."]}}